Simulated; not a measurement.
{"formula": "MnPdTe3", "space_group": "Pm", "property": "orbital make-up of the electronic states", "method": {"name": "r²SCAN+rVV10, with Löwdin's projections of the states", "program": "our DFT code", "known_error": "In our tests on 61 crystals, our DFT code and VASP agreed within 0.05 eV on a centre and 1 point on a share nine times in ten, but another choice of orbitals often changes a share by 10 to 60% of itself, and typically moves a centre by 0.1 eV, or by 0.3 for an early metal's d and 0.7 for a metal's p."}, "notes": ["Our DFT code projects the states on free atoms' orbitals, made orthogonal by Löwdin's method, and our own script averages over energy, so counts and shares are approximate.", "A shell's centre is the mean energy of the middle 80% of its filled states, over all its element's atoms, and its marks are the means around their 10% and 90% points. Its count includes its share of the bonds, so a formally empty shell has one too.", "Energies are from the Fermi level, and states are counted down to −12 eV, or −17 for Te 5s and Te 5p. A shell may have gaps between its marks, so its centre is a mean and needn't be a level. Weight in a distant band can pull a mark far out, and the centre too.", "Densities of states are of both spins, and are converged to about 5%, except beside narrow peaks and in dips. Those at the Fermi level are averaged over about 0.1 eV, so beside a steep edge they take in its tail.", "The rest of the states lies in shells that aren't named, such as most elements' outer s, or in no orbital, as between the atoms. Most metals' empty p shells aren't projected on, so their neighbours' counts and shares take in part of that weight.", "These states are calculated without spin–orbit coupling, which would split Te 5p.", "The remaining notes are on the crystal's structure and ground state.", "r²SCAN+rVV10 can give a metal moments that are too large, or that the real one lacks, and can choose the wrong order."], "values": {"filled_shells": {"Mn 3d": {"electrons_per_atom": 5.5, "centre_eV": -3.26, "lower_mark_eV": -4.6, "upper_mark_eV": -1.4}, "Pd 4d": {"electrons_per_atom": 9.2, "centre_eV": -3.41, "lower_mark_eV": -5.0, "upper_mark_eV": -1.7}, "Te 5s": {"electrons_per_atom": 1.9, "centre_eV": -11.46, "lower_mark_eV": -12.4, "upper_mark_eV": -7.2}, "Te 5p": {"electrons_per_atom": 4.3, "centre_eV": -3.04, "lower_mark_eV": -5.3, "upper_mark_eV": -0.7}}, "states_at_the_fermi_level_per_eV_per_atom": 0.41, "mean_states_per_eV_per_atom_in_ranges_from_the_fermi_level": {"−1.5 to 0 eV": 0.65, "−0.3 to 0 eV": 0.44, "0 to 0.3 eV": 0.38, "0 to 1.5 eV": 0.5}, "shares_at_the_fermi_level_percent": {"Te 5p": 69, "Mn 3d": 12, "Pd 4d": 11, "Te 5s": 3, "the rest": 6}, "states_at_the_fermi_level_per_eV_per_atom_of_its_element": {"Mn 3d": 0.25, "Pd 4d": 0.22, "Te 5s": 0.018, "Te 5p": 0.47}}, "structure": {"cell": {"a": 5.535, "b": 3.946, "c": 6.31, "beta": 112.13}, "sites": [["Mn", "1a", 0, 0, 0], ["Pd", "1b", 0.4175, 0.5, 0.2954], ["Te", "1a", 0.21, 0, 0.4521], ["Te", "1a", 0.5186, 0, 0.0552], ["Te", "1b", 0.8617, 0.5, 0.6878]], "relaxed_in": "r²SCAN+rVV10", "starting_structure": "a calculated one from the Alexandria database"}, "ground_state": {"method": "r²SCAN+rVV10", "program": "our DFT code", "energy_above_hull_meV_per_atom": 144, "magnetic_order": "ferromagnetic"}, "notes_on_the_results": {"notes": ["Within 1.5 eV of the Fermi level the density of states, per eV and atom and averaged over about 0.1 eV, is highest (0.78) at −1.20 eV. Within 1.5 eV of the Fermi level it is lowest (0.30) at +0.40 eV."]}, "run_times": {"this_property": ["Our DFT code, r²SCAN+rVV10 single point with density of states (5 atoms, 378 k-points, 2,431-point k-mesh for the density of states, spin-polarised): 1.9 min on 16 vCPUs (Intel Xeon)."]}}